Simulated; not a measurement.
{"formula": "Cu4AuSi", "space_group": "Imma", "property": "Mössbauer parameters", "of": {"nucleus": "197Au"}, "method": {"name": "r²SCAN", "program": "dft", "known_error": "Those of linear gold(I) were 11 to 38% too small, and those of square-planar gold(III) up to 1.9 mm/s off, most of all where the measured one is near zero."}, "notes": ["Spin–orbit coupling is left out, which can move the gradients at and beside Au. In our tests it moved some heavy elements' by next to nothing, and Bi's in Bi₂Se₃ by over half."], "values": {"sites": {"Au": {"isomer_shift_mm_per_s": null, "quadrupole_splitting_mm_per_s": -0.86, "Vzz_1e21_V_per_m2": -8.12, "asymmetry": 0.14, "Vzz_axis": "along b (towards a neighbouring Cu)"}}}, "structure": {"cell": {"a": 4.363, "b": 15.892, "c": 4.433}, "sites": [["Cu", "8h", 0, 0.0784, 0.4695], ["Cu", "8h", 0, 0.155, 0.9656], ["Au", "4e", 0, 0.25, 0.4734], ["Si", "4a", 0, 0, 0]], "relaxed_in": "r²SCAN", "starting_structure": "a calculated one from the Alexandria database"}, "ground_state": {"method": "r²SCAN", "program": "dft", "energy_above_hull_meV_per_atom": 86, "magnetic_order": "none"}, "notes_on_the_results": {"notes": ["The parameters are for atoms at rest. Velocities are for the γ ray of 77.3 keV. The splitting has the sign of eQVzz, for the ground level's tabulated quadrupole moment Q of +547 mb (Stone, IAEA, INDC(NDS)-0833, 2021).", "At Au the isomer shift comes out as +2.05 mm/s.", "By Löwdin's projections in the DFT code, Au's d orbitals hold 9.75 electrons, and dxy + dx²−y² − (dxz + dyz)/2 − dz² is +0.02, with z along the axis of Vzz. These counts move charge from anions to cations, so they compare only between sites with like neighbours, and to about 0.03 electron. A positive imbalance makes Vzz more positive, but uneven p orbitals, which aren't counted, often outweigh it.", "The isomer shift is against a source in Pt, from the density at the nucleus by a straight line that is fitted to the measured shifts of 12 sites. It misses those by nearly a fifth of their range, so the shift isn't given as a value."]}, "run_times": {"this_property": ["r²SCAN single point with electric field gradients (12 atoms, 1,200 k-points): 61 s on 4 vCPUs (Intel Xeon).", "r²SCAN single point with electric field gradients on a coarser k-mesh as a check (12 atoms, 576 k-points): 34 s on 4 vCPUs (Intel Xeon).", "r²SCAN single point (12 atoms, 576 k-points): 80 s on 4 vCPUs (Intel Xeon).", "Together these used 12 vCPU-minutes."]}}